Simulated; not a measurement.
{"formula": "Ca5In4Ge", "space_group": "P4/mmm", "property": "orbital make-up of the electronic states", "method": {"name": "r²SCAN, with Löwdin's projections of the states", "program": "our DFT code", "known_error": "In our tests on 61 crystals, our DFT code and VASP agreed within 0.05 eV on a centre and 1 point on a share nine times in ten, but another choice of orbitals often changes a share by 10 to 60% of itself, and typically moves a centre by 0.1 eV, or by 0.3 for an early metal's d and 0.7 for a metal's p."}, "notes": ["Our DFT code projects the states on free atoms' orbitals, made orthogonal by Löwdin's method, and our own script averages over energy, so counts and shares are approximate.", "A shell's centre is the mean energy of the middle 80% of its filled states, over all its element's atoms, and its marks are the means around their 10% and 90% points. Its count includes its share of the bonds, so a formally empty shell has one too.", "Energies are from the Fermi level, and states are counted down to −17 eV. A shell may have gaps between its marks, so its centre is a mean and needn't be a level. Weight in a distant band can pull a mark far out, and the centre too.", "Densities of states are of both spins, and are converged to about 5%, except beside narrow peaks and in dips. Those at the Fermi level are averaged over about 0.1 eV, so beside a steep edge they take in its tail.", "The rest of the states lies in shells that aren't named, such as most elements' outer s, or in no orbital, as between the atoms. Most metals' empty p shells aren't projected on, so their neighbours' counts and shares take in part of that weight.", "The empty d shell of Ca is projected on for the shares, and not for the counts.", "The d shell of Ca is wide enough to take in part of the neighbours' states, so its weight at the Fermi level can be too high.", "These states are calculated without spin–orbit coupling, which would split In 5p."], "structure": {"cell": {"a": 3.786, "c": 19.067}, "sites": [["Ca", "1a", 0, 0, 0], ["Ca", "2g", 0, 0, 0.2056], ["Ca", "2g", 0, 0, 0.4117], ["In", "2h", 0.5, 0.5, 0.1036], ["In", "2h", 0.5, 0.5, 0.306], ["Ge", "1d", 0.5, 0.5, 0.5]], "relaxed_in": "r²SCAN", "starting_structure": "a calculated one from the Alexandria database"}, "values": {"filled_shells": {"In 5s": {"electrons_per_atom": 1.6, "centre_eV": -5.31, "lower_mark_eV": -6.7, "upper_mark_eV": -2.4}, "In 5p": {"electrons_per_atom": 2.7, "centre_eV": -1.62, "lower_mark_eV": -4.5, "upper_mark_eV": -0.4}, "Ge 4s": {"electrons_per_atom": 1.8, "centre_eV": -8.15, "lower_mark_eV": -9.0, "upper_mark_eV": -5.1}, "Ge 4p": {"electrons_per_atom": 3.6, "centre_eV": -1.89, "lower_mark_eV": -3.4, "upper_mark_eV": -0.5}}, "states_at_the_fermi_level_per_eV_per_atom": 0.42, "mean_states_per_eV_per_atom_in_ranges_from_the_fermi_level": {"−1.5 to 0 eV": 0.54, "−0.3 to 0 eV": 0.44, "0 to 0.3 eV": 0.43, "0 to 1.5 eV": 0.48}, "shares_at_the_fermi_level_percent": {"In 5p": 43, "Ca 3d": 33, "Ge 4p": 14, "In 5s": 5, "Ge 4s": 1, "the rest": 4}, "states_at_the_fermi_level_per_eV_per_atom_of_its_element": {"Ca 3d": 0.28, "In 5s": 0.048, "In 5p": 0.45, "Ge 4s": 0.042, "Ge 4p": 0.6}}, "ground_state": {"method": "r²SCAN", "program": "our DFT code", "energy_above_hull_meV_per_atom": 61, "magnetic_order": "none"}, "notes_on_the_results": {"notes": ["Within 1.5 eV of the Fermi level the density of states, per eV and atom and averaged over about 0.1 eV, is highest (0.76) at the lower end of that range. Within 1.5 eV of the Fermi level it is lowest (0.42) at +0.05 eV."]}, "run_times": {"this_property": ["Our DFT code, r²SCAN single point with density of states, 2 runs (10 atoms, 243 k-points, 1,156-point k-mesh for the density of states): 16 to 21 s each on 16 vCPUs (AMD EPYC).", "Of these, the runs added for the analysis of the shells (methods run: r²SCAN) used 4.3 vCPU-minutes.", "Of these, the runs added for the analysis of the Fermi level (methods run: r²SCAN) used 5.6 vCPU-minutes.", "A calculation may also rest on runs that weren't added for it."]}}